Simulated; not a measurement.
{"material": "amorphous SiO₂/largely crystalline HfO₂ with an oxide layer of Tm, at 10.9×10¹⁴ cations/cm²", "family": "thinner and thicker dipole layers between amorphous silica and largely crystalline hafnia", "design": {"dopant": "Tm", "codopant": null, "share": 50, "cations": 12}, "added_cations_1e14_per_cm2": {"Tm": 10.88}, "method": "Learned potentials made this structure. NEP89 quenched the two films, and PET-MAD relaxed them, and then, with every mass set to 25 u, melted the middle of the stack at 5000 K, held it at 3200 K for 4.5 ps, cooled it to 1400 K in 9 ps and then to 100 K, and relaxed it. r²SCAN in our DFT code at 500 eV (PAW, Γ point, dipole correction) then relaxed it for up to 12 steps, towards 0.12 eV/Å. Atoms tagged 0 stayed where the potentials put them, and those tagged 2 moved as one body. The undoped stacks' and crystalline oxides' values were calculated beforehand in our DFT code, with the same PAW files. A threshold shift is the vacuum step of a blank, which is the same stack with a layer of HfO₂, less this stack's. The learned potential is poor for open 4f shells, so it melted Lu in place of Tm, and only the DFT relaxation tells the two apart. There Tm is trivalent, with its 4f electrons held in the core, so their levels are left out of the gap. The blank's layer has as many cations as this one. What HSE06 adds to the blank is taken from a blank with eight. No cell was tested for whether bonds still join the silica to the hafnia.", "check_against_measurements": "At this dose the method failed its check. With La, Al and Y, mean shifts from the blank were 0.37 V off, where predicting no shift gives 0.29, though the three came out in the measured order. From the stack with no layer, which wasn't the check's zero, they were 0.20 V off. The measured values were interpolated or scaled from other doses, and the other elements and quantities are unchecked at this one. No measured shift was compared for Tm.", "limits": "There is no silicon channel, gate metal or fixed charge, and the layer was put at the interface by hand. The potentials have no explicit long-range electrostatics. PET-MAD's energies favour large dipoles more than r²SCAN's do, so it probably exaggerates differences between layers. The slab's free faces can set its gap. The melt's height is fixed by an assumed volume for each oxide, which the added thickness mostly repeats.", "note": "This is one small glass. Its step scatters from glass to glass by 0.6 to 1.2 V, depending on the layer, so only the mean of many is a prediction. A state's shares are as our DFT code divides it among the atoms, and another division would give other shares.", "caution": "Some of these results are doubtful; see the notes after them.", "zero_of_the_shifts": "The blank only adds HfO₂ to HfO₂, which should shift nothing, yet its vacuum step lies 0.41 ± 0.05 V from that of the stack with no layer, for an unknown cause. So the zero of these shifts is unsure by about that much, and those from the blank were mostly more negative than the measured ones. This layer's mean shift is negative from the blank and positive from the stack with no layer, so the calculation doesn't show which way it moves a threshold.", "threshold_shift_of_all_cells_V": {"mean": -0.392, "standard_error": 0.08, "cells": 128, "mean_from_the_stack_with_no_layer": 0.018}, "r2SCAN": {"vacuum_step_hafnia_less_silica_eV": -0.686, "slab_gap_eV": 3.953, "highest_filled_state_shares": {"O": 0.95, "Si": 0.0, "Hf": 0.01, "Tm": 0.03}, "lowest_empty_state_shares": {"O": 0.39, "Si": 0.0, "Hf": 0.61, "Tm": 0.0}, "threshold_shift_V": -0.751, "largest_force_left_eV_per_angstrom": 0.487, "dopants": {"Tm": {"effective_coordination_number": 5.3, "oxygen_bond_angstrom": 2.223, "share_of_its_oxygens_on_Si": 0.51, "share_of_its_oxygens_on_Hf": 0.41}}, "Si_O_Si_bridges": 39, "oxygens_on_one_Si": 18, "O_O_bonds": 0}, "structure_from_the_learned_potentials": {"cell_angstrom": [10.5, 10.5, 30.0], "elements": "O O O O Si O Si O O O O O Si O O Si Si Si O Si Si O O O Si O Si O O Si O O O Si O O O O O Si Si O O Si O O O O O Si Si O O O O O O Si Si O Si O O O Si Si O O Si O O Si O Hf Hf O O O O O O O O O O O O Hf O O Hf Hf O O O Hf Hf O O Hf O Hf Hf O Hf Hf Hf Hf O O Hf O Hf O O O O O O O O O O Hf O O O O Hf Hf Hf Hf O O O O Hf O Hf O O Hf O O Tm O O Tm O Tm O Tm O O Tm O O O Tm Tm O Tm Tm O O Tm O O O O Tm Tm O O", "tags": "010011110010000101000110111100010010000011101100100010111111000110101101212112222211122112221222111211121121112222121111211121222112122222212111111111111111111111111111111111", "positions_angstrom": [[7.958, 3.794, 7.473], [6.306, 8.573, 9.804], [5.118, 6.359, 5.173], [9.864, 5.05, 5.922], [2.886, 9.729, 9.388], [0.654, 2.852, 9.505], [2.993, 4.602, 10.936], [8.012, 9.809, 12.605], [9.252, 0.925, 7.624], [0.346, 1.408, 5.491], [2.656, 6.911, 15.105], [6.62, 9.999, 7.487], [1.799, 3.466, 8.435], [5.679, 4.941, 7.262], [5.818, 0.955, 5.314], [1.834, 7.5, 11.035], [1.825, 1.175, 6.169], [6.874, 7.263, 10.544], [1.164, 7.209, 6.38], [4.845, 2.131, 5.864], [5.746, 4.946, 5.629], [6.364, 3.529, 9.556], [8.316, 1.791, 12.306], [1.703, 10.051, 6.174], [0.908, 1.391, 10.265], [6.042, 5.995, 10.065], [4.292, 6.952, 15.124], [6.086, 0.362, 14.518], [5.318, 7.782, 7.502], [0.31, 5.913, 6.954], [3.46, 8.271, 5.828], [2.031, 4.137, 12.135], [8.858, 8.914, 8.653], [5.643, 9.071, 8.436], [2.797, 8.772, 10.693], [2.117, 8.838, 8.253], [7.311, 4.863, 5.164], [4.976, 3.59, 5.112], [1.847, 2.175, 7.457], [2.095, 8.552, 6.654], [9.59, 7.574, 9.217], [8.666, 9.6, 15.69], [7.765, 0.447, 10.025], [9.296, 1.217, 5.995], [4.96, 5.723, 15.931], [2.998, 3.849, 9.446], [4.357, 10.012, 8.754], [9.771, 6.56, 7.979], [8.487, 6.968, 10.258], [6.4, 3.652, 7.946], [5.002, 7.804, 5.902], [8.697, 2.614, 5.418], [0.373, 7.68, 10.224], [8.28, 0.032, 5.445], [10.304, 0.276, 9.858], [6.3, 0.538, 17.443], [2.604, 6.157, 10.566], [8.968, 0.041, 8.98], [8.985, 8.04, 15.441], [4.544, 4.389, 11.429], [6.719, 10.214, 5.849], [3.318, 1.574, 5.591], [5.481, 2.404, 7.374], [0.761, 1.791, 11.799], [7.488, 0.564, 11.656], [8.514, 4.124, 5.976], [2.302, 0.68, 9.796], [6.064, 8.851, 5.225], [5.15, 1.183, 13.432], [6.974, 7.462, 12.109], [1.253, 4.799, 7.686], [6.05, 4.535, 10.799], [6.251, 2.332, 23.064], [6.738, 9.157, 20.787], [7.716, 2.33, 24.456], [2.286, 3.653, 14.995], [0.132, 3.942, 20.923], [0.998, 5.833, 23.067], [0.998, 9.337, 23.064], [1.0, 2.336, 23.074], [8.974, 9.346, 22.866], [3.762, 7.586, 24.823], [7.292, 4.06, 15.484], [8.581, 2.152, 19.452], [10.122, 2.792, 14.096], [6.568, 4.078, 24.886], [3.725, 9.347, 22.867], [10.451, 9.592, 20.339], [6.567, 0.621, 21.283], [3.76, 4.084, 24.833], [5.138, 7.581, 23.357], [7.72, 5.829, 24.455], [5.188, 7.55, 21.25], [1.323, 7.585, 24.876], [8.976, 2.333, 22.874], [5.132, 0.583, 23.356], [4.482, 5.2, 17.89], [4.16, 7.436, 18.195], [9.281, 7.25, 16.8], [10.382, 0.586, 23.358], [2.324, 6.557, 20.278], [3.525, 8.077, 19.942], [0.565, 5.932, 20.629], [6.573, 7.58, 24.882], [2.269, 3.136, 16.967], [5.273, 9.305, 17.484], [7.72, 9.334, 24.453], [1.765, 0.009, 17.625], [10.446, 0.819, 21.213], [1.984, 1.892, 18.722], [2.47, 5.833, 24.453], [6.247, 9.332, 23.067], [2.469, 2.334, 24.461], [9.008, 4.084, 24.83], [10.388, 0.282, 18.578], [1.316, 0.582, 24.885], [1.265, 8.804, 16.595], [2.486, 5.118, 17.647], [4.391, 3.279, 17.191], [6.742, 3.937, 21.23], [9.007, 0.582, 24.831], [6.744, 5.603, 18.576], [0.535, 0.069, 13.954], [6.186, 5.722, 20.61], [6.565, 0.583, 24.882], [8.41, 1.683, 16.126], [3.758, 0.586, 24.829], [1.32, 4.086, 24.888], [10.385, 7.585, 23.354], [7.686, 2.228, 21.177], [8.162, 6.985, 18.514], [10.384, 4.082, 23.362], [4.527, 5.11, 19.868], [8.975, 5.835, 22.87], [9.012, 7.586, 24.823], [3.728, 5.83, 22.87], [2.469, 9.337, 24.451], [3.725, 2.338, 22.875], [5.132, 4.079, 23.361], [10.242, 7.874, 14.411], [6.249, 5.828, 23.071], [0.151, 2.378, 19.457], [1.686, 1.331, 16.095], [5.193, 9.428, 19.591], [8.341, 0.094, 17.664], [0.149, 3.354, 17.698], [3.604, 0.727, 13.45], [6.295, 8.681, 13.777], [7.177, 8.509, 17.774], [6.19, 2.194, 16.063], [1.891, 9.278, 19.577], [1.788, 1.855, 13.851], [10.154, 6.31, 18.92], [5.327, 2.72, 13.996], [1.398, 5.368, 13.924], [7.823, 7.38, 14.498], [4.955, 6.779, 13.649], [7.079, 4.446, 12.032], [1.602, 8.892, 14.452], [6.044, 4.755, 13.962], [3.656, 10.333, 17.388], [9.069, 0.741, 14.215], [0.979, 6.633, 17.08], [7.604, 7.229, 20.458], [4.916, 8.413, 15.578], [9.729, 3.375, 12.12], [9.962, 5.378, 12.737], [1.469, 7.497, 12.598], [5.877, 0.79, 11.97], [8.489, 9.534, 19.79], [9.368, 3.677, 15.919], [9.185, 7.258, 12.594], [0.214, 5.344, 15.656], [10.421, 7.719, 21.259]]}, "structure_after_r2SCAN": {"cell_angstrom": [10.5, 10.5, 30.0], "elements": "O O O O Si O Si O O O O O Si O O Si Si Si O Si Si O O O Si O Si O O Si O O O Si O O O O O Si Si O O Si O O O O O Si Si O O O O O O Si Si O Si O O O Si Si O O Si O O Si O Hf Hf O O O O O O O O O O O O Hf O O Hf Hf O O O Hf Hf O O Hf O Hf Hf O Hf Hf Hf Hf O O Hf O Hf O O O O O O O O O O Hf O O O O Hf Hf Hf Hf O O O O Hf O Hf O O Hf O O Tm O O Tm O Tm O Tm O O Tm O O O Tm Tm O Tm Tm O O Tm O O O O Tm Tm O O", "tags": "010011110010000101000110111100010010000011101100100010111111000110101101212112222211122112221222111211121121112222121111211121222112122222212111111111111111111111111111111111", "positions_angstrom": [[7.958, 3.794, 7.473], [6.313, 8.586, 9.803], [5.118, 6.359, 5.173], [9.864, 5.05, 5.922], [2.891, 9.73, 9.385], [0.632, 2.849, 9.476], [3.044, 4.592, 10.896], [7.916, 9.853, 12.437], [9.252, 0.925, 7.624], [0.346, 1.408, 5.491], [2.635, 6.8, 14.952], [6.62, 9.999, 7.487], [1.799, 3.466, 8.435], [5.679, 4.941, 7.262], [5.818, 0.955, 5.314], [1.862, 7.467, 10.968], [1.825, 1.175, 6.169], [6.886, 7.276, 10.542], [1.164, 7.209, 6.38], [4.845, 2.131, 5.864], [5.746, 4.946, 5.629], [6.383, 3.524, 9.544], [8.269, 1.813, 12.15], [1.703, 10.051, 6.174], [0.892, 1.376, 10.224], [6.061, 6.013, 10.032], [4.261, 6.928, 14.934], [6.007, 0.367, 14.32], [5.318, 7.782, 7.502], [0.31, 5.913, 6.954], [3.46, 8.271, 5.828], [2.094, 4.108, 12.086], [8.858, 8.914, 8.653], [5.643, 9.071, 8.436], [2.816, 8.76, 10.678], [2.117, 8.838, 8.253], [7.311, 4.863, 5.164], [4.976, 3.59, 5.112], [1.847, 2.175, 7.457], [2.095, 8.552, 6.654], [9.594, 7.579, 9.204], [8.33, 9.442, 15.238], [7.716, 0.494, 9.898], [9.296, 1.217, 5.995], [4.99, 5.719, 15.733], [3.021, 3.816, 9.419], [4.357, 10.012, 8.754], [9.771, 6.56, 7.979], [8.491, 6.96, 10.221], [6.4, 3.652, 7.946], [5.002, 7.804, 5.902], [8.697, 2.614, 5.418], [0.395, 7.668, 10.177], [8.28, 0.032, 5.445], [10.29, 0.252, 9.837], [6.307, 0.368, 17.211], [2.63, 6.133, 10.477], [8.956, 0.036, 8.956], [9.002, 7.949, 15.301], [4.594, 4.406, 11.386], [6.719, 10.214, 5.849], [3.318, 1.574, 5.591], [5.481, 2.404, 7.374], [0.726, 1.774, 11.744], [7.402, 0.612, 11.513], [8.514, 4.124, 5.976], [2.289, 0.678, 9.76], [6.064, 8.851, 5.225], [5.1, 1.231, 13.243], [7.028, 7.466, 12.099], [1.253, 4.799, 7.686], [6.094, 4.553, 10.766], [6.132, 2.019, 22.778], [6.794, 8.816, 20.662], [7.596, 2.017, 24.17], [2.129, 3.616, 14.944], [0.03, 3.682, 20.676], [0.878, 5.52, 22.781], [0.879, 9.024, 22.778], [0.881, 2.023, 22.787], [8.854, 9.033, 22.58], [3.642, 7.273, 24.537], [7.296, 3.955, 15.418], [8.532, 1.822, 19.11], [10.081, 2.795, 13.931], [6.449, 3.765, 24.6], [3.606, 9.034, 22.581], [10.43, 9.303, 20.063], [6.667, 0.295, 21.031], [3.641, 3.771, 24.547], [5.018, 7.268, 23.071], [7.601, 5.516, 24.169], [5.154, 7.241, 21.002], [1.204, 7.272, 24.59], [8.857, 2.02, 22.588], [5.012, 0.27, 23.07], [4.521, 5.102, 17.672], [4.085, 7.264, 17.952], [9.46, 7.614, 16.791], [10.263, 0.272, 23.072], [2.296, 6.372, 19.992], [3.524, 7.902, 19.709], [0.556, 5.668, 20.337], [6.454, 7.267, 24.596], [2.326, 3.016, 16.854], [5.262, 9.168, 17.309], [7.601, 9.021, 24.166], [1.836, -0.096, 17.499], [10.263, 0.513, 20.956], [1.966, 1.769, 18.607], [2.351, 5.52, 24.166], [6.128, 9.019, 22.781], [2.349, 2.021, 24.175], [8.888, 3.771, 24.544], [10.403, 0.063, 18.34], [1.197, 0.27, 24.599], [1.466, 8.753, 16.398], [2.516, 4.989, 17.467], [4.433, 3.175, 16.968], [6.744, 3.632, 20.93], [8.888, 0.269, 24.545], [6.759, 5.52, 18.346], [0.527, 0.071, 13.894], [6.209, 5.435, 20.357], [6.446, 0.27, 24.596], [8.456, 1.542, 15.938], [3.639, 0.272, 24.543], [1.2, 3.774, 24.602], [10.266, 7.272, 23.068], [7.68, 1.932, 20.855], [8.195, 6.962, 18.357], [10.265, 3.769, 23.076], [4.538, 4.851, 19.63], [8.856, 5.522, 22.584], [8.893, 7.274, 24.537], [3.608, 5.517, 22.584], [2.35, 9.024, 24.165], [3.606, 2.025, 22.589], [5.013, 3.766, 23.075], [10.27, 7.916, 14.283], [6.13, 5.515, 22.785], [0.103, 2.152, 19.207], [2.024, 1.163, 15.938], [5.352, 9.078, 19.412], [8.345, -0.138, 17.363], [0.171, 3.18, 17.506], [3.562, 0.766, 13.224], [6.467, 8.678, 13.836], [7.074, 8.236, 17.354], [6.203, 2.09, 15.887], [1.825, 9.032, 19.413], [1.774, 1.852, 13.739], [10.134, 6.081, 18.644], [5.325, 2.751, 13.85], [1.343, 5.331, 13.834], [7.916, 7.066, 14.443], [4.976, 6.803, 13.492], [7.176, 4.47, 11.947], [1.675, 8.909, 14.291], [6.134, 4.806, 13.911], [3.694, 10.166, 17.81], [9.049, 0.716, 13.991], [1.08, 6.606, 16.934], [7.629, 6.937, 20.327], [4.748, 8.444, 15.39], [9.67, 3.383, 11.953], [10.011, 5.352, 12.579], [1.481, 7.435, 12.517], [5.814, 0.913, 11.769], [8.496, 9.041, 19.38], [9.379, 3.609, 15.793], [9.235, 7.202, 12.496], [0.088, 5.406, 15.561], [10.373, 7.419, 20.987]]}, "notes_on_the_results": {"known_limit": "Where our DFT code holds a lanthanide's 4f shell in the core, it uses pslibrary's PAW files with an added f projector. That projector was set by agreement with VASP, so a repeat in VASP isn't wholly independent. "}, "run_times": ["melt and quench of 2 cells with the learned potential PET-MAD, 64 runs (174 atoms): 3,238 to 5,021 s each on 4 vCPUs (AMD EPYC).", "r²SCAN relaxation in our DFT code, 128 runs (174 atoms): 156 to 1,093 s each on 16 vCPUs (AMD EPYC, Intel Xeon).", "HSE06 single point in our DFT code, 4 runs (174 atoms): 609 to 1,750 s each on 16 vCPUs (AMD EPYC, Intel Xeon)."]}